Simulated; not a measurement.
{"property": "core-level binding energies and their shifts (XPS)", "surface": "bare InP(110)", "species": "SF6 (sulfur hexafluoride), after a reaction on the surface. It is split into F3S (with no bond to the surface), 2 × F (bonded to the surface's In) and F (bonded to the surface's P). Within the adsorbate 3 S–F bonds opened.", "structure_from": "r²SCAN+rVV10 in our DFT code relaxed it, after a search with a learned potential. That search was for the whole adsorbate and met this product on the way, so other products may lie lower, and the barrier to it wasn't calculated. In that functional it lies at -2.53 eV from the clean slab and the free adsorbate.", "series": ["Core levels of the products of the adsorption of fluorinating gases on bare InP(110), changing the gas", "Core levels of the products of the adsorption of the compounds MF6 on bare InP(110), changing the central atom M", "Core levels of the products of the adsorption of SF6 on the bare (110) faces of zinc-blende semiconductors, changing the compound"], "slab": "The slab was cut from the bulk crystal, with 5 atomic layers and a bare, relaxed back. The lowest 2 are held. Here its cell has 30 In, 30 P, S and 6 F in all, on 1.47 nm², which makes 0.68 of the added species per nm².", "definition": "A binding energy is the energy that takes one electron out of that atom's core shell, with the other electrons relaxed and the nuclei held, as in the main line of an X-ray photoelectron spectrum (XPS). It counts from the clean face's vacuum level, with the substrate's own lines held where they are on the clean face, as spectra are aligned in practice. A measured spectrum counts from the sample's Fermi level, and so lies several eV lower, so it's the distances between the lines here, the substrate's included, that compare with one. A shift is this line less the other, so that a positive one is a higher binding energy. Its initial-state part is the change in the depth of the shell's Kohn–Sham level without a hole, and its final-state part is the rest, which is negative where the hole is better screened. Satellites, multiplets and vibrations are left out.", "method": "Plane-wave PAW DFT in VASP 6.6.1, in r²SCAN, HSE06 and PBEsol, all on that one structure, with a cutoff of 450 eV, real-space projectors, Gaussian smearing of 0.05 eV, a shifted 2×2 mesh, and the Coulomb kernel cut off across the vacuum. The PAW files are In_d, P_GW, S_GW and F. Each energy is the difference of two self-consistent total energies, with and without the hole (ΔSCF). The hole is spherical and has no spin, and the rest of the core is frozen. The runs have no spin. The electron leaves the slab. Our own classical correction turns the thin slab, with a hole in every cell, into a thick solid with one hole. It treats the hole as a charge in a layered dielectric (after Komsa and Pasquarello, Phys. Rev. Lett. 110, 095505, 2013), whose permittivity is the slab's own answer to a field in r²SCAN. With a hole the bands' fillings are held, with few or no empty bands, so VASP's warnings of too few bands and of their order are expected. The energy is minimised until a step gains under 3 meV, or for at most 16 steps (twice, if those still gain over 30), in PBEsol from the ground state's orbitals, and then in each other functional from the last one's. That aims at the state which grows out of the ground state, though where the hole pulls an empty level down, electrons can drift into it. HSE06 took one point of that mesh, plus r²SCAN's change from there to the whole mesh. Charges are Bader's, from critic2, and count the hole's own. They're only a rough guide to a shift, since a hole makes its atom's basin swell, and the border between two atoms of one element moves easily. So a species' gain of Bader electrons overstates what the hole draws from the slab, most of all where its atom is bonded to the surface. A bond here is a distance within about 0.4 Å of the sum of two covalent radii.", "scale": "The calculation gives only differences, so each functional is made to match one measured line of each element, which no shift depends on: F 1s at 694.31 eV in HF gas (as given by Beach, 1985); S 2p3/2 at 170.2 eV in H2S gas (as given by Jolly, 1980); In 3d5/2 at 443.9 eV from the Fermi level in indium (as given by the X-Ray Data Booklet), with HSE06 made to match r²SCAN on InMe3 gas instead; P 2p3/2 at 137.04 eV in PH3 gas (our estimate from the 136.87 eV of Perry et al., 1974, on a later calibration). ", "known_errors": "Our lab check was on bare and ended faces of Si, Ge, diamond and SiC, small organic molecules on Si and Ge, and bare III–V faces. r²SCAN missed 31 measured shifts between two lines of one element in one sample by 0.12 eV on average, or 25% of their mean size (HSE06 by 0.12 eV and PBEsol by 0.14 eV), and by 0.6 at most, and had the right sign in 24 of the 25 of 0.2 eV or more. It missed 6 distances between lines of unlike elements by 0.17 eV on average, or 0.06% (HSE06 by 0.16 eV and PBEsol by 0.24 eV), and by 0.3 at most. In a change of those from one species or surface to another it missed by 0.23 eV, or 25% of the changes' mean size. That met our own marks. It had no case like this one, with such a species on this sort of substrate, so these values' errors may be larger. The scale of In is set in a metallic crystal, and carries over to other materials less well. On such scales r²SCAN's binding energies of gases were off from measurements by -0.1 to +0.1 eV for Sn, -1.2 to -0.3 eV for Ti, -1.1 to -0.3 eV for Cr, +0.3 to +0.4 eV for Fe and +0.2 to +0.9 eV for Co (at most 0.3%), and no other element was tested. A distance between such a line and another element's has that error too, and shifts between like compounds should be surer. On the molecules by which we chose the PAW files, r²SCAN's shifts differed on average from those of all-electron PySCF, whose whole core relaxes, by 0.03 eV for F (3%; 8 molecules; 0.01 eV in the final-state part alone), 0.29 eV for S (6%; 6 molecules; 0.05 eV in the final-state part alone), 0.04 eV for In (2%; 3 molecules; 0.08 eV in the final-state part alone) and 0.25 eV for P (7%; 6 molecules; 0.10 eV in the final-state part alone). In tests on a few insulators and semiconductors, a line moved by 0.03 eV on average and 0.16 at most with the holes twice as far apart, at the same coverage (21 holes, in PBEsol); by 0.03 eV on average and 0.10 at most with a thicker slab (9 holes, in PBEsol); by 0.01 eV on average and 0.08 at most with a finer k-mesh (15 holes, in PBEsol); by 0.03 eV on average and 0.13 at most with a cutoff of 600 eV and exact projectors (9 holes, in r²SCAN). Between our thin slabs of one compound, the distance of the substrate's own lines from each other varies by up to about 0.4 eV (0.7 in SrTiO₃). No shift of a surface species from a free molecule was checked against measurements, and such a one also has the error of the face's vacuum level. The lines are for this coverage, and include the field of the species in the other cells. In three PBEsol tests outside metals, a quarter of the coverage moved a line by 0.14 to 0.37 eV, or 14 to 27% of the species' change to the vacuum level. A line also depends on its structure: bonds 0.02 Å shorter moved one molecule's Hf 4f by 0.22 eV.", "substrate": {"about": "Its own lines are of a hole on one atom near the clean slab's middle, which is only 4 Å under its outermost atoms, moved by their initial-state shifts to the mean of that element's atoms there.", "binding_energy_eV": {"In 3d5/2": {"r²SCAN": 449.21, "HSE06": 449.18, "PBEsol": 449.12}, "P 2p3/2": {"r²SCAN": 133.32, "HSE06": 133.34, "PBEsol": 133.51}}, "electronic_permittivity_in_the_slab's_middle_in_r²SCAN": 9.8, "change_of_the_vacuum_level_from_the_clean_face's_in_r²SCAN_eV": -0.02}, "lines": [{"line": "F 1s", "atom": "F1", "which_is": "F, bonded to P of the surface", "atoms_like_it_with_itself": 1, "bond_lengths_ang": {"surface P": [1.63]}, "height_over_the_clean_face's_outermost_heavy_atom_ang": 0.9, "binding_energy_eV": {"r²SCAN": 690.82, "HSE06": 690.72, "PBEsol": 690.71}, "shifts": [{"from": "free SF6's F bonded to S", "eV": {"r²SCAN": -4.06, "HSE06": -4.17, "PBEsol": -4.08}, "initial-state_part_in_r²SCAN_eV": -1.11, "final-state_part_in_r²SCAN_eV": -2.95}], "in_r²SCAN": {"bader_charge_without_and_with_the_hole_e": [-0.81, -0.05], "species'_gain_of_bader_electrons_with_the_hole": 0.21, "correction_for_the_hole's_images_already_included_eV": 2.09}}, {"line": "S 2p3/2", "atom": "S2", "which_is": "S in F3S (which has no bond to the surface), bonded to 3 F", "atoms_like_it_with_itself": 1, "bond_lengths_ang": {"F": [1.53, 1.58, 1.58]}, "height_over_the_clean_face's_outermost_heavy_atom_ang": 2.5, "doubt": "Its energy was slow to settle, probably as electrons drifted into a level that the hole pulls down. So every functional's value may include some or all of that transfer, and a measured line may be split, or lie higher. The hole draws much of an electron from the slab, although its species has no bond to the surface. That state may be weak in a spectrum, whose main line would then lie higher. The functionals differ by over 1 eV, which is far more than usual.", "binding_energy_eV": {"r²SCAN": 174.57, "HSE06": 175.24, "PBEsol": 174.11}, "shifts": [{"from": "free SF6's S bonded to 6 F", "eV": {"r²SCAN": -5.52, "HSE06": -5.15, "PBEsol": -5.47}, "initial-state_part_in_r²SCAN_eV": -2.79, "final-state_part_in_r²SCAN_eV": -2.73}], "in_r²SCAN": {"bader_charge_without_and_with_the_hole_e": [2.64, 2.08], "species'_gain_of_bader_electrons_with_the_hole": 0.61, "correction_for_the_hole's_images_already_included_eV": 2.14}}, {"line": "F 1s", "atom": "F3", "which_is": "F, bonded to In of the surface", "atoms_like_it_with_itself": 2, "bond_lengths_ang": {"surface In": [2.12]}, "height_over_the_clean_face's_outermost_heavy_atom_ang": 1.3, "binding_energy_eV": {"r²SCAN": 688.97, "HSE06": 688.83, "PBEsol": 688.96}, "shifts": [{"from": "free SF6's F bonded to S", "eV": {"r²SCAN": -5.91, "HSE06": -6.06, "PBEsol": -5.84}, "initial-state_part_in_r²SCAN_eV": -2.76, "final-state_part_in_r²SCAN_eV": -3.15}], "in_r²SCAN": {"bader_charge_without_and_with_the_hole_e": [-0.71, -0.02], "species'_gain_of_bader_electrons_with_the_hole": 0.19, "correction_for_the_hole's_images_already_included_eV": 2.29}}, {"line": "F 1s", "atom": "F4", "which_is": "F in F3S (which has no bond to the surface), bonded to S", "atoms_like_it_with_itself": 2, "bond_lengths_ang": {"S": [1.58]}, "height_over_the_clean_face's_outermost_heavy_atom_ang": 3.6, "doubt": "Its energy was slow to settle, probably as electrons drifted into a level that the hole pulls down. So every functional's value may include some or all of that transfer, and a measured line may be split, or lie higher. ", "binding_energy_eV": {"r²SCAN": 692.84, "HSE06": 692.92, "PBEsol": 692.71}, "shifts": [{"from": "free SF6's F bonded to S", "eV": {"r²SCAN": -2.04, "HSE06": -1.97, "PBEsol": -2.08}, "initial-state_part_in_r²SCAN_eV": 0.25, "final-state_part_in_r²SCAN_eV": -2.29}], "in_r²SCAN": {"bader_charge_without_and_with_the_hole_e": [-0.66, 0.04], "species'_gain_of_bader_electrons_with_the_hole": 0.31, "correction_for_the_hole's_images_already_included_eV": 2.56}}, {"line": "F 1s", "atom": "F5", "which_is": "F in F3S (which has no bond to the surface), bonded to S", "atoms_like_it_with_itself": 1, "bond_lengths_ang": {"S": [1.53]}, "height_over_the_clean_face's_outermost_heavy_atom_ang": 2.7, "doubt": "Its energy was slow to settle, probably as electrons drifted into a level that the hole pulls down. So every functional's value may include some or all of that transfer, and a measured line may be split, or lie higher. The hole draws much of an electron from the slab, although its species has no bond to the surface. That state may be weak in a spectrum, whose main line would then lie higher.", "binding_energy_eV": {"r²SCAN": 693.27, "HSE06": 693.42, "PBEsol": 693.03}, "shifts": [{"from": "free SF6's F bonded to S", "eV": {"r²SCAN": -1.61, "HSE06": -1.47, "PBEsol": -1.76}, "initial-state_part_in_r²SCAN_eV": 0.84, "final-state_part_in_r²SCAN_eV": -2.45}], "in_r²SCAN": {"bader_charge_without_and_with_the_hole_e": [-0.66, 0.02], "species'_gain_of_bader_electrons_with_the_hole": 0.42, "correction_for_the_hole's_images_already_included_eV": 2.33}}, {"line": "In 3d5/2", "atom": "In6", "which_is": "surface In bonded to 3 P, and to F of the species", "atoms_like_it_with_itself": 2, "bond_lengths_ang": {"P": [2.5, 2.52, 2.59], "species F": [2.12]}, "height_over_the_clean_face's_outermost_heavy_atom_ang": -0.4, "binding_energy_eV": {"r²SCAN": 449.41, "HSE06": 449.39, "PBEsol": 449.29}, "shifts": [{"from": "the substrate's own line", "eV": {"r²SCAN": 0.2, "HSE06": 0.21, "PBEsol": 0.17}, "initial-state_part_in_r²SCAN_eV": -0.12, "final-state_part_in_r²SCAN_eV": 0.32}], "in_r²SCAN": {"bader_charge_without_and_with_the_hole_e": [1.1, 1.29], "correction_for_the_hole's_images_already_included_eV": 2.0}}, {"line": "P 2p3/2", "atom": "P7", "which_is": "surface P bonded to 3 In, and to F of the species", "atoms_like_it_with_itself": 1, "bond_lengths_ang": {"In": [2.54, 2.59, 2.59], "species F": [1.63]}, "height_over_the_clean_face's_outermost_heavy_atom_ang": -0.5, "binding_energy_eV": {"r²SCAN": 135.19, "HSE06": 135.25, "PBEsol": 135.22}, "shifts": [{"from": "the substrate's own line", "eV": {"r²SCAN": 1.87, "HSE06": 1.91, "PBEsol": 1.71}, "initial-state_part_in_r²SCAN_eV": 1.38, "final-state_part_in_r²SCAN_eV": 0.49}], "in_r²SCAN": {"bader_charge_without_and_with_the_hole_e": [0.14, 0.09], "correction_for_the_hole's_images_already_included_eV": 1.97}}], "agreement_of_the_functionals": {"shifts_whose_sign_they_agree_on": 7, "shifts_whose_sign_they_disagree_on": 0, "their_mean_span": "0.19 eV, or 6% of the shifts' mean size"}, "clean_face's_top_atoms'_binding_energies_in_r²SCAN_eV": ["P bonded to 3 In, 0.0 Å deep: 133.15", "In bonded to 3 P, 0.7 Å deep: 449.51"], "structure": {"about": "In Å, with z along the outward normal. The atoms with lines are numbered, and the rest of the species and the slab's nearest atoms follow.", "cell_ang": [[12.486, 0.0, 0.0], [0.0, 11.772, 0.0], [0.0, 0.0, 23.0]], "atoms": ["F1 0.00 0.00 0.00", "S2 0.00 -2.90 1.67", "F3 1.64 -3.34 0.39", "F4 1.13 -2.65 2.74", "F5 0.00 -4.42 1.84", "In6 -2.24 -2.23 -1.31", "P7 0.00 -0.93 -1.34", "F -1.13 -2.65 2.74", "F -1.64 -3.33 0.40", "In 2.24 -2.23 -1.31", "P -4.17 -0.72 -0.82", "P -2.09 -3.88 -3.20", "In 0.00 0.67 -3.32", "P 0.00 -6.63 -0.86"]}, "run_times": ["the ground state of a slab in VASP, in PBEsol and then r²SCAN, with its answer to a field (67 atoms): 1,017 s on 16 vCPUs (Intel Xeon).", "the ground state of a slab in VASP, in PBEsol and then r²SCAN and then HSE06 (67 atoms): 2,009 s on 16 vCPUs (AMD EPYC).", "a core hole of a slab in VASP, in PBEsol and then r²SCAN, 7 runs (67 atoms): 551 to 1,432 s each on 16 vCPUs (AMD EPYC, Intel Xeon).", "a core hole of a slab in VASP, in PBEsol and then r²SCAN and then HSE06, 7 runs (67 atoms): 1,023 to 1,642 s each on 16 vCPUs (AMD EPYC, Intel Xeon)."]}